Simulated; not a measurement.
{"formula": "Hf2CuGa3", "space_group": "Cm", "property": "relaxed structure and formation energy", "method": {"name": "r²SCAN", "program": "dft", "known_error": "On alloys and other crystals with few anions or none in our tests, it missed measured formation enthalpies by 0.05 eV per atom and volumes by 1.5% on average. Its competing phases and elements may have used one too. Put on one zero, their energies agreed within 0.13 meV per atom in nine of ten, but about one magnetic run in fifty ended in another state."}, "notes": ["A learned potential took the relaxation's first steps, and DFT finished it. No distortion of lower symmetry was looked for, except any that an order of spins or orbitals brings, so the crystal may be unstable against one.", "The values with spin–orbit coupling rest on a further run, with no atom moved. All the others leave it out.", "The hull is built from a list of measured and predicted phases of these elements, in the same method. Most of those were relaxed by a learned potential and then loosely by DFT, which in a few left the potential's cell as it was.", "In our tests the cohesive energies of 22 transition metals missed by 0.4 eV per atom on average, and a compound carries its elements' errors in proportion.", "The states at the Fermi level are averaged over about 0.1 eV.", "A label such as Hf1 counts that element's sites, in the structure's order.", "The formation energy is relative to hcp Hf, fcc Cu and α-Ga.", "The relaxed crystal is itself among the listed phases, one from the Materials Project."], "caution": "Some of these results are doubtful; see the notes after them.", "values": {"formation_energy_eV_per_atom": -0.489, "energy_above_hull_meV_per_atom": 0, "cohesive_energy_eV_per_atom": 4.68, "band_gap_eV": 0.0, "states_at_fermi_level_per_eV_per_atom": 0.33, "unenhanced_sommerfeld_coefficient_mJ_per_K2_per_mol_of_atoms": 0.79, "density_g_per_cm3": 10.65, "volume_Å3_per_atom": 16.36, "magnetic_order": "none", "formation_energy_with_spin_orbit_eV_per_atom": -0.488, "band_gap_with_spin_orbit_eV": 0.0, "states_at_fermi_level_with_spin_orbit_per_eV_per_atom": 0.34, "dimensions_of_bonding": 3, "is_polar": true, "nearest_neighbours_Å": {"Cu–Ga": 2.37, "Ga–Ga": 2.49, "Hf–Ga": 2.82}, "neighbours": {"Hf1": "9 Ga at 2.82 to 3.19 Å, 3 Cu (2 at 3.01 and 1 at 3.08 Å) and 4 Hf (1 at 3.29, 1 at 3.35 and 2 at 3.62 Å)", "Hf2": "9 Ga at 2.84 to 3.30 Å, 3 Cu (2 at 2.87 and 1 at 2.92 Å) and 4 Hf (1 at 3.29, 1 at 3.35 and 2 at 3.62 Å)", "Cu": "4 Ga (2 at 2.37, 1 at 2.41 and 1 at 2.56 Å) and 6 Hf at 2.87 to 3.08 Å", "Ga1": "3 Ga (2 at 2.49 and 1 at 2.53 Å), 1 Cu at 2.56 Å and 6 Hf (3 at 2.88, 2 at 2.90 and 1 at 3.19 Å)", "Ga2": "1 Cu at 2.41 Å, 3 Ga (2 at 2.49 and 1 at 2.75 Å) and 6 Hf (5 at 2.84 to 2.92 and 1 at 3.30 Å)", "Ga3": "2 Cu at 2.37 Å, 2 Ga at 2.53 and 2.75 Å and 6 Hf at 2.82 to 3.12 Å"}, "lowest_mixture_of_other_formulas": [{"formula": "Hf2Ga3", "space_group": "Fdd2", "share_of_atoms": 0.556, "formation_energy_eV_per_atom": -0.561, "structure_is_from": "the Materials Project"}, {"formula": "HfCuGa", "space_group": "P6_3mc", "share_of_atoms": 0.3, "formation_energy_eV_per_atom": -0.467, "structure_is_from": "Alexandria"}, {"formula": "HfCu6Ga6", "space_group": "Immm", "share_of_atoms": 0.144, "formation_energy_eV_per_atom": -0.233, "structure_is_from": "Alexandria"}], "energy_above_that_mixture_meV_per_atom": -4}, "structure": {"cell": {"a": 9.849, "b": 4.072, "c": 6.477, "beta": 130.9}, "sites": [["Hf", "2a", 0, 0, 0], ["Hf", "2a", 0.0971, 0, 0.6017], ["Cu", "2a", 0.3816, 0, 0.1953], ["Ga", "2a", 0.388, 0, 0.5972], ["Ga", "2a", 0.6946, 0, 0.4135], ["Ga", "2a", 0.7198, 0, 0.0149]], "relaxed_in": "r²SCAN", "before_relaxation": {"source": "a calculated one from the Materials Project", "space_group": "Cm", "cell": {"a": 9.82, "b": 4.079, "c": 6.456, "beta": 130.91}, "sites": [["Hf", "2a", 0, 0, 0], ["Hf", "2a", 0.0923, 0, 0.597], ["Cu", "2a", 0.3789, 0, 0.1916], ["Ga", "2a", 0.3853, 0, 0.5961], ["Ga", "2a", 0.6928, 0, 0.4138], ["Ga", "2a", 0.7177, 0, 0.011]]}}, "notes_on_the_results": {"notes": ["Learned potentials relaxed some other structures of this formula and put them higher, and DFT didn't calculate them, so one may still be lower. The nearest is in space group R-3m, and is estimated to lie about 30 meV per atom higher.", "No lower state came from starting with parallel spins."]}, "run_times": {"relaxation_and_ground_state": ["The learned potential PET-MAD, first guess at the structure, which DFT may not use (6 atoms): 14 s on 4 vCPUs (AMD EPYC).", "r²SCAN single point, 5 runs (6 atoms): from 9 s (96 k-points, spin-polarised) to 32 s (360 k-points, spin-polarised, light settings) on 4 vCPUs, summing to 1.7 min.", "r²SCAN relaxation (6 atoms, 400 k-points, 5 steps): 25 s on 4 vCPUs (Intel Xeon 6975P-C).", "r²SCAN single point with band energies (6 atoms, 480 k-points, bands at 641 k-points): 43 s on 4 vCPUs (Intel Xeon 6975P-C).", "r²SCAN single point with density of states (6 atoms, 196 k-points, 1,568-point k-mesh for the density of states): 35 s on 4 vCPUs (Intel Xeon Platinum 8488C).", "r²SCAN+SOC single point with density of states (6 atoms, 196 k-points, 1,568-point k-mesh for the density of states): 2.5 min on 4 vCPUs (AMD EPYC 9R14).", "Together these used 25 vCPU-minutes."]}}